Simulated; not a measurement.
{"formula": "Cu2C3S3", "space_group": "P-1", "property": "Raman spectrum", "method": {"name": "harmonic modes at Γ, from force constants by perturbation theory in r²SCAN", "program": "The DFT code, with our own scripts for the modes and their symmetries", "known_error": "In our tests on 8 metals, half of 23 measured Raman lines were met within 2.1%, but three were 13 to 15% off."}, "notes": ["Only a few kinds of bond are examined in naming a mode's motion, so it may also stretch others.", "The lines' areas aren't calculated.", "The k-points can move a metal's low modes far: in our tests a denser mesh raised one by half in one metal, and made a large imaginary one real in another.", "The remaining notes are on the crystal's structure and ground state.", "r²SCAN puts Cu's and Ag's filled d levels too high, so such a compound's gap is typically 0.6 to 1.1 eV too narrow, and can close."], "caution": "Some of these results are doubtful; see the notes after them.", "values": {"lines_allowed_by_symmetry": 21, "strongest_line_cm-1": null, "strongest_line_percent_of_area": null, "strongest_line_efficiency_1e-9_per_cm_per_sr": null, "total_efficiency_1e-9_per_cm_per_sr": null, "lines": [{"frequency_cm-1": 58, "symmetry": "Ag", "kinetic_energy_and_motion": "Cu 79%, S 20%"}, {"frequency_cm-1": 73, "symmetry": "Ag", "kinetic_energy_and_motion": "Cu 59%, S 38%"}, {"frequency_cm-1": 80, "symmetry": "Ag", "kinetic_energy_and_motion": "Cu 55%, S 42%"}, {"frequency_cm-1": 119, "symmetry": "Ag", "kinetic_energy_and_motion": "Cu 55%, S 44%"}, {"frequency_cm-1": 147, "symmetry": "Ag", "kinetic_energy_and_motion": "S 84%; turns C₆S₆ groups"}, {"frequency_cm-1": 213, "symmetry": "Ag", "kinetic_energy_and_motion": "S 79%; turns C₆S₆ groups"}, {"frequency_cm-1": 269, "symmetry": "Ag", "kinetic_energy_and_motion": "S 59%, Cu 28%; stretches Cu–S"}, {"frequency_cm-1": 331, "symmetry": "Ag", "kinetic_energy_and_motion": "S 88%; bends C₆S₆ groups"}, {"frequency_cm-1": 338, "symmetry": "Ag", "kinetic_energy_and_motion": "S 53%, C 46%; bends C₆S₆ groups"}, {"frequency_cm-1": 347, "symmetry": "Ag", "kinetic_energy_and_motion": "S 54%, C 43%; bends C₆S₆ groups"}, {"frequency_cm-1": 357, "symmetry": "Ag", "kinetic_energy_and_motion": "S 73%, C 27%; bends C₆S₆ groups"}, {"frequency_cm-1": 367, "symmetry": "Ag", "kinetic_energy_and_motion": "S 83%; bends C₆S₆ groups"}, {"frequency_cm-1": 379, "symmetry": "Ag", "kinetic_energy_and_motion": "C 54%, S 46%; bends C₆S₆ groups"}, {"frequency_cm-1": 431, "symmetry": "Ag", "kinetic_energy_and_motion": "S 96%; stretches C–S"}, {"frequency_cm-1": 633, "symmetry": "Ag", "kinetic_energy_and_motion": "C 89%; bends C₆S₆ groups"}, {"frequency_cm-1": 713, "symmetry": "Ag", "kinetic_energy_and_motion": "C 100%; bends C₆S₆ groups"}, {"frequency_cm-1": 875, "symmetry": "Ag", "kinetic_energy_and_motion": "C 87%; stretches C–S"}, {"frequency_cm-1": 880, "symmetry": "Ag", "kinetic_energy_and_motion": "C 86%; stretches C–S"}, {"frequency_cm-1": 1162, "symmetry": "Ag", "kinetic_energy_and_motion": "C 96%; stretches C–C symmetrically"}, {"frequency_cm-1": 1492, "symmetry": "Ag", "kinetic_energy_and_motion": "C 100%; stretches C–C"}, {"frequency_cm-1": 1500, "symmetry": "Ag", "kinetic_energy_and_motion": "C 100%; stretches C–C"}], "optical_modes_by_where_symmetry_allows_them": {"Raman": "21Ag", "infrared": "24Au"}}, "structure": {"cell": {"a": 3.878, "b": 8.24, "c": 8.318, "alpha": 63.42, "beta": 83.74, "gamma": 83.48}, "sites": [["Cu", "1a", 0, 0, 0], ["Cu", "1f", 0.5, 0, 0.5], ["Cu", "2i", 0.2037, 0.6289, 0.4761], ["C", "2i", 0.306, 0.5927, 0.09], ["C", "2i", 0.3808, 0.6832, 0.9039], ["C", "2i", 0.4288, 0.4109, 0.1848], ["S", "2i", 0.0436, 0.7063, 0.1981], ["S", "2i", 0.2358, 0.9118, 0.7845], ["S", "2i", 0.3563, 0.2994, 0.4208]], "relaxed_in": "r²SCAN", "starting_structure": "a calculated one from the Open Quantum Materials Database"}, "ground_state": {"method": "r²SCAN", "program": "dft", "energy_above_hull_meV_per_atom": 177, "magnetic_order": "none"}, "notes_on_the_results": {"notes": ["In r²SCAN the crystal has no gap, so any laser would be in resonance.", "A separate calculation of its harmonic spectrum, by frozen waves, found no imaginary mode at its own wavevectors."]}, "run_times": {"this_property": ["r²SCAN DFPT Γ-point phonons with their ground state (16 atoms, 396 k-points): 89 min on 16 vCPUs (AMD EPYC)."]}}